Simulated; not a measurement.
{"formula": "LiY2Te3", "space_group": "Immm", "property": "relaxed structure and formation energy", "method": {"name": "r²SCAN+rVV10", "program": "dft", "known_error": "On compounds with a large volume per atom in our tests, it missed measured formation enthalpies by 0.06 eV per atom and volumes by 1.7% on average. Its competing phases and elements may have used any of our builds. Put on one zero, their energies agreed within 0.13 meV per atom in nine of ten, but about one magnetic run in fifty ended in another state."}, "notes": ["A learned potential took the relaxation's first steps, and DFT finished it. No distortion of lower symmetry was looked for, except any that an order of spins or orbitals brings, so the crystal may be unstable against one.", "The values with spin–orbit coupling rest on a further run, with no atom moved. All the others leave it out.", "The hull is built from a list of measured and predicted phases of these elements, in the same method. Most of those were relaxed by a learned potential and then loosely by DFT, which in a few left the potential's cell as it was.", "In our tests the cohesive energies of 22 transition metals missed by 0.4 eV per atom on average, and a compound carries its elements' errors in proportion.", "The states at the Fermi level are averaged over about 0.1 eV.", "A label such as Te1 counts that element's sites, in the structure's order.", "The formation energy is relative to bcc Li, hcp Y (ferromagnetic in r²SCAN+rVV10, unlike the real metal; the moments lower that metal by about 40 meV per Y atom) and trigonal Te.", "Our list of phases has no other structure of this formula, so none was compared."], "values": {"formation_energy_eV_per_atom": -1.549, "energy_above_hull_meV_per_atom": 7, "cohesive_energy_eV_per_atom": 4.52, "band_gap_eV": 0.0, "states_at_fermi_level_per_eV_per_atom": 0.34, "unenhanced_sommerfeld_coefficient_mJ_per_K2_per_mol_of_atoms": 0.8, "density_g_per_cm3": 5.55, "volume_Å3_per_atom": 28.31, "magnetic_order": "none", "formation_energy_with_spin_orbit_eV_per_atom": -1.54, "band_gap_with_spin_orbit_eV": 0.0, "states_at_fermi_level_with_spin_orbit_per_eV_per_atom": 0.34, "dimensions_of_bonding": 3, "is_polar": false, "nearest_neighbours_Å": {"Li–Te": 2.98, "Y–Te": 3.05}, "neighbours": {"Li": "6 Te (4 at 2.98 and 2 at 3.06 Å) [LiTe₆ octahedron]", "Y": "6 Te (2 at 3.05, 2 at 3.06 and 2 at 3.09 Å) [YTe₆ octahedron]", "Te1": "4 Y at 3.05 Å and 2 Li at 3.06 Å", "Te2": "2 Li at 2.98 Å and 4 Y (2 at 3.06 and 2 at 3.09 Å)"}, "lowest_mixture_of_other_formulas": [{"formula": "Li3Y5Te8", "space_group": "R-3m", "share_of_atoms": 0.533, "formation_energy_eV_per_atom": -1.553, "structure_is_from": "Alexandria"}, {"formula": "Y5Te6", "space_group": "C2/m", "share_of_atoms": 0.367, "formation_energy_eV_per_atom": -1.663, "structure_is_from": "Alexandria"}, {"formula": "Li2Te", "space_group": "Fm-3m", "share_of_atoms": 0.1, "formation_energy_eV_per_atom": -1.178, "structure_is_from": "the Materials Project"}], "energy_above_that_mixture_meV_per_atom": 7}, "structure": {"cell": {"a": 4.292, "b": 6.114, "c": 12.947}, "sites": [["Li", "2a", 0, 0, 0], ["Y", "4i", 0, 0, 0.3321], ["Te", "2d", 0.5, 0, 0.5], ["Te", "4j", 0.5, 0, 0.1602]], "relaxed_in": "r²SCAN+rVV10", "before_relaxation": {"source": "a calculated one from the Alexandria database", "space_group": "Immm", "cell": {"a": 4.305, "b": 6.158, "c": 13.018}, "sites": [["Li", "2a", 0, 0, 0], ["Y", "4i", 0, 0, 0.3316], ["Te", "2d", 0.5, 0, 0.5], ["Te", "4j", 0.5, 0, 0.1593]]}}, "notes_on_the_results": {"notes": ["Through its 6 Te, Li shares edges with 2 Li and 10 Y, and corners with 2 Li (Li–Te–Li 180°) and 4 Y. Through its 6 Te, Y shares edges with 5 Li and 7 Y, and corners with 2 Li and 4 Y (Y–Te–Y 176 to 180°).", "The relaxed crystal is itself among the listed phases, one from Alexandria.", "No lower state came from starting with parallel spins. The first, coarse run had moments, which died in the relaxation."]}, "run_times": {"relaxation_and_ground_state": ["The learned potential PET-MAD, first guess at the structure, which DFT may not use (6 atoms): 8 s on 4 vCPUs (AMD EPYC).", "r²SCAN+rVV10 single point, 5 runs (6 atoms): from 5 s (48 k-points, spin-polarised) to 12 s (192 k-points, spin-polarised, light settings) on 4 vCPUs, summing to 44 s.", "r²SCAN+rVV10 relaxation (6 atoms, 240 k-points, spin-polarised, 5 steps): 7 s on 16 vCPUs (AMD EPYC).", "r²SCAN+rVV10 relaxation (6 atoms, 240 k-points, spin-polarised, 5 steps): 18 s on 4 vCPUs (Intel Xeon 6975P-C).", "r²SCAN+rVV10 single point with band energies (6 atoms, 243 k-points, bands at 220 k-points): 20 s on 4 vCPUs (Intel Xeon 6975P-C).", "r²SCAN+rVV10 single point with density of states (6 atoms, 135 k-points, 1,080-point k-mesh for the density of states): 57 s on 4 vCPUs (AMD EPYC 7R43).", "r²SCAN+rVV10+SOC single point with density of states (6 atoms, 135 k-points, 1,080-point k-mesh for the density of states): 29 s on 4 vCPUs (AMD EPYC 9R45).", "Together these used 14 vCPU-minutes."]}}